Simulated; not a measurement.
{"formula": "SrCdIn2Cl6", "space_group": "P4mm", "property": "electric field gradients and quadrupole couplings", "method": {"name": "r²SCAN+rVV10", "program": "dft", "known_error": "In our tests on 74 crystals, 83 quadrupole couplings of various elements lay typically 10% from the measured ones, and within 25% four times in five, though small ones can be far off."}, "notes": ["The gradients are for atoms at rest. Vzz is the tensor's principal value of largest size. A coupling is the size of eQVzz/h, for the isotope's tabulated quadrupole moment Q (Stone, IAEA, INDC(NDS)-0833, 2021). A site's number counts its element's sites in the structure's order.", "Spin–orbit coupling is left out, which can move the gradients at and beside In. In our tests it moved some heavy elements' by next to nothing, and Bi's in Bi₂Se₃ by over half.", "The remaining notes are on the crystal's structure and ground state.", "The gap of a halide in r²SCAN+rVV10 is typically 25 to 35% too narrow, by our tests."], "structure": {"cell": {"a": 7.423, "c": 5.677}, "sites": [["Sr", "1a", 0, 0, 0], ["Cd", "1b", 0.5, 0.5, 0.0046], ["In", "2c", 0.5, 0, 0.5767], ["Cl", "1a", 0, 0, 0.4866], ["Cl", "1b", 0.5, 0.5, 0.4382], ["Cl", "4d", 0.262, 0.262, 0.8918]], "relaxed_in": "r²SCAN+rVV10", "starting_structure": "a calculated one from the Alexandria database"}, "values": {"sites": {"Sr": {"Vzz_1e21_V_per_m2": -1.95, "asymmetry": 0.0, "isotope": "87Sr", "quadrupole_coupling_size_MHz": 14.4, "highest_NQR_line_MHz": 2.4}, "Cd": {"Vzz_1e21_V_per_m2": -0.79, "asymmetry": 0.0}, "In": {"Vzz_1e21_V_per_m2": 0.57, "asymmetry": 0.13, "isotope": "115In", "quadrupole_coupling_size_MHz": 10.6, "highest_NQR_line_MHz": 1.77}, "Cl1": {"Vzz_1e21_V_per_m2": 1.51, "asymmetry": 0.0, "Vzz_axis": "along c (towards a neighbouring Sr)", "isotope": "35Cl", "quadrupole_coupling_size_MHz": 2.99, "highest_NQR_line_MHz": 1.49}, "Cl2": {"Vzz_1e21_V_per_m2": 10.6, "asymmetry": 0.0, "Vzz_axis": "along c (towards a neighbouring Cd)", "isotope": "35Cl", "quadrupole_coupling_size_MHz": 20.8, "highest_NQR_line_MHz": 10.4}, "Cl3": {"Vzz_1e21_V_per_m2": 5.02, "asymmetry": 0.66, "Vzz_axis": "towards a neighbouring Cd", "isotope": "35Cl", "quadrupole_coupling_size_MHz": 9.93, "highest_NQR_line_MHz": 5.31}}}, "ground_state": {"method": "r²SCAN+rVV10", "program": "dft", "energy_above_hull_meV_per_atom": 99, "magnetic_order": "none"}, "notes_on_the_results": {"notes": ["By Löwdin's projections, Cl1's p orbital along the axis of Vzz holds 1.81 electrons, and the two across it 1.85 each on average; Cl2's p orbital along the axis of Vzz holds 1.81 electrons, and the two across it 1.92 each on average; Cl3's p orbital along the axis of Vzz holds 1.82 electrons, and the two across it 1.86 each on average. These counts move charge from anions to cations, so they compare only between sites with like neighbours, and to about 0.03 electron. In our tests an imbalance of under 0.2 electron followed the gradient poorly."]}, "run_times": {"this_property": ["r²SCAN+rVV10 single point with electric field gradients (10 atoms, 175 k-points): 11 s on 4 vCPUs (AMD EPYC).", "r²SCAN+rVV10 single point (10 atoms, 175 k-points): 13 s on 4 vCPUs (AMD EPYC).", "Together these used 96 vCPU-seconds."]}}